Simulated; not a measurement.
{"formula": "CsW3Br3Cl4", "space_group": "P-31c", "property": "dielectric response", "method": {"name": "r²SCAN+U (U = 3 eV on W) perturbation theory for the field, and r²SCAN+U+rVV10 (U = 3 eV on W) finite displacements for the vibrations, at 0 K", "program": "dft", "known_error": "In our tests against measurements, in r²SCAN without a U, electronic permittivities under 5, in transition metals' compounds, were typically 10% off (4 crystals)."}, "notes": ["The indices and the reflectance, at normal incidence, hold well below the gap and above the vibrations, and the polarisability is by Clausius and Mossotti's relation. A single permittivity is a mean over directions, and the single index and the reflectance follow from the mean electronic permittivity. The principal indices are listed lowest first, and the birefringence is their spread.", "Tensors have x along a and y in the plane of a and b, and a Born tensor is that of the atom at its site's listed position, with a row for each direction of the field. An element's sites are numbered in the structure's order.", "The listed frequencies are harmonic, at Γ and transverse, with each degenerate set given once. Stability away from Γ wasn't calculated.", "The values leave out spin–orbit coupling.", "The remaining notes are on the crystal's structure and ground state.", "A U works against bonds between atoms of Mo or W, and favours moments in their place. There are such bonds in this crystal, whose energy above the hull may therefore be much too high, unless the competing phases have them too.", "In our tests on five chlorides and bromides, the gap in r²SCAN with a U was up to 1.5 eV too narrow.", "With spin–orbit coupling a gap in r²SCAN+U+rVV10 is usually too narrow, so it needn't be nearer the real one than the gap without."], "caution": "Some of these results are doubtful; see the notes after them.", "structure": {"cell": {"a": 10.037, "c": 14.723}, "sites": [["Cs", "2b", 0, 0, 0], ["Cs", "2c", "1/3", "2/3", 0.25], ["W", "12i", 0.1824, 0.517, 0.6778], ["Br", "12i", 0.0426, 0.3522, 0.0836], ["Cl", "4f", "1/3", "2/3", 0.5421], ["Cl", "12i", 0.0454, 0.3734, 0.8212]], "relaxed_in": "r²SCAN+U+rVV10 (U = 3 eV on W)", "starting_structure": "a measured one from the Crystallography Open Database"}, "values": {"static_permittivity": null, "electronic_permittivity": 3.77, "ionic_permittivity": null, "refractive_index": 1.94, "principal_refractive_indices": [1.938, 1.938, 1.947], "birefringence": 0.009, "reflectance_below_the_gap": 0.102, "electronic_polarisability_Å3_per_formula_unit": 36.8, "static_permittivity_tensor": null, "electronic_permittivity_tensor": [[3.76, 0, 0], [0, 3.76, 0], [0, 0, 3.79]], "born_charges_e": [{"site": "Cs1", "mean": 1.48, "tensor": [[1.64, -0.23, 0], [0.23, 1.64, 0], [0, 0, 1.15]]}, {"site": "Cs2", "mean": 1.46, "tensor": [[1.6, 0, 0], [0, 1.6, 0], [0, 0, 1.17]]}, {"site": "W", "mean": 1.4, "tensor": [[1.37, 0.31, 0.19], [0.34, 1.4, 0.33], [0.22, 0.35, 1.45]]}, {"site": "Br", "mean": -1.13, "tensor": [[-1.81, -0.07, 0.8], [-0.14, -0.55, -0.04], [0.92, -0.05, -1.04]]}, {"site": "Cl1", "mean": -0.52, "tensor": [[-0.16, -0.01, 0], [0.01, -0.16, 0], [0, 0, -1.25]]}, {"site": "Cl2", "mean": -0.58, "tensor": [[-0.53, -0.38, 0.11], [-0.34, -0.84, 0.18], [0.15, 0.27, -0.38]]}], "infrared_active_frequencies_cm-1": [9, 23, 30, 44, 48, 50, 52, 63, 70, 82, 92, 98, 98, 125, 161, 170, 171, 176, 184, 189, 193, 200, 205, 206, 216, 217, 221, 262, 264, 292, 301, 303, 321], "permittivity_that_each_adds": null, "other_optical_frequencies_cm-1": [25, 26, 28, 33, 39, 44, 45, 61, 64, 65, 70, 74, 76, 77, 82, 91, 98, 127, 161, 161, 161, 167, 169, 171, 172, 176, 182, 182, 184, 189, 194, 200, 201, 201, 204, 207, 211, 211, 216, 218, 222, 264, 264, 273, 274, 292, 301, 303, 311, 312, 322, 327, 327], "highest_polar_longitudinal_frequency_cm-1": 324}, "ground_state": {"method": "r²SCAN+U+rVV10", "program": "dft", "energy_above_hull_meV_per_atom": 239, "magnetic_order": "none"}, "notes_on_the_results": {"notes": ["The static permittivity is too unsure to count as a result. A polar vibration, at 9 cm⁻¹, is too near zero to tell whether the crystal would distort, since for such a vibration a real frequency under 20 cm⁻¹ can't be told from an imaginary one. As calculated, the static permittivity would be 5.64 in the plane of a and b and 11.9 along c, with a mean of 7.72. The polar vibrations' mean frequency, weighted by what each adds and taken over inverse squares, is only roughly 12 cm⁻¹.", "The lowest optical vibration's kinetic energy is 59% Cs, 23% Br and 11% W, and the highest one's 81% Cl and 18% W.", "The structure's symmetry forbids piezoelectricity.", "The remaining notes are on the crystal's structure and ground state.", "The crystal's relaxation began in space group P31c with 44 atoms in the primitive cell, and ended within 0.03 Å of the higher symmetry of space group P-31c.", "The lowest calculated mixture of competing phases rests on the fitted energy of W, with which that metal's compounds are usually off by 0.1 eV for each of its atoms, and seldom by over 0.3. Alloys and other metal-rich compounds of W are left out in r²SCAN+U+rVV10, and one of them might lower the mixture.", "The ground state's band edges weren't searched for again with spin–orbit coupling, so its gap with that may be too wide."]}, "run_times": {"this_property": ["r²SCAN+U+rVV10 finite-difference Γ-point phonons with their ground state (44 atoms, 12 k-points): 17 min on 16 vCPUs (Intel Xeon).", "r²SCAN+U DFPT permittivity and Born charges with their ground state (44 atoms, 12 k-points, further k-points of its own for the field's response): 65 s on 16 vCPUs (AMD EPYC).", "Together these used 4.8 vCPU-hours."]}}